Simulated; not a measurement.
{"formula": "Te2SeO7", "space_group": "Pmn2_1", "property": "electric field gradients and quadrupole couplings", "method": {"name": "r²SCAN+rVV10", "program": "dft", "known_error": "In our tests on 74 crystals, 83 quadrupole couplings of various elements lay typically 10% from the measured ones, and within 25% four times in five, though small ones can be far off."}, "notes": ["The gradients are for atoms at rest. Vzz is the tensor's principal value of largest size. A coupling is the size of eQVzz/h, for the isotope's tabulated quadrupole moment Q (Stone, IAEA, INDC(NDS)-0833, 2021). A site's number counts its element's sites in the structure's order.", "Spin–orbit coupling is left out, which can move the gradients at and beside Te. In our tests it moved some heavy elements' by next to nothing, and Bi's in Bi₂Se₃ by over half.", "The remaining notes are on the crystal's structure and ground state.", "The gap in r²SCAN+rVV10 is typically 20 to 30% too narrow, by our tests."], "structure": {"cell": {"a": 8.576, "b": 7.372, "c": 4.768}, "sites": [["Te", "4b", 0.2062, 0.1709, 0], ["Se", "2a", 0, 0.4594, 0.4315], ["O", "2a", 0, 0.103, 0.1293], ["O", "2a", 0, 0.3027, 0.6792], ["O", "2a", 0, 0.6649, 0.5562], ["O", "4b", 0.1588, 0.431, 0.2363], ["O", "4b", 0.2146, 0.9166, 0.8469]], "relaxed_in": "r²SCAN+rVV10", "starting_structure": "a calculated one from the Open Quantum Materials Database"}, "values": {"sites": {"Te": {"Vzz_1e21_V_per_m2": -44.3, "asymmetry": 0.12}, "Se": {"Vzz_1e21_V_per_m2": -4.17, "asymmetry": 0.04}, "O1": {"Vzz_1e21_V_per_m2": 13.5, "asymmetry": 0.7, "Vzz_axis": "along a", "isotope": "17O", "quadrupole_coupling_size_MHz": 8.37, "highest_NQR_line_MHz": 2.32}, "O2": {"Vzz_1e21_V_per_m2": 17.2, "asymmetry": 0.24, "Vzz_axis": "towards a neighbouring Se", "isotope": "17O", "quadrupole_coupling_size_MHz": 10.6, "highest_NQR_line_MHz": 3.15}, "O3": {"Vzz_1e21_V_per_m2": 17.6, "asymmetry": 0.15, "Vzz_axis": "towards a neighbouring Se", "isotope": "17O", "quadrupole_coupling_size_MHz": 10.9, "highest_NQR_line_MHz": 3.26}, "O4": {"Vzz_1e21_V_per_m2": 17.1, "asymmetry": 0.36, "Vzz_axis": "towards a neighbouring Se", "isotope": "17O", "quadrupole_coupling_size_MHz": 10.6, "highest_NQR_line_MHz": 3.09}, "O5": {"Vzz_1e21_V_per_m2": 12.4, "asymmetry": 0.4, "Vzz_axis": "at 20° to its shortest bond (to Te)", "isotope": "17O", "quadrupole_coupling_size_MHz": 7.69, "highest_NQR_line_MHz": 2.24}}}, "ground_state": {"method": "r²SCAN+rVV10", "program": "dft", "energy_above_hull_meV_per_atom": 37, "magnetic_order": "none"}, "notes_on_the_results": {"notes": ["By Löwdin's projections, O2's p orbital along the axis of Vzz holds 1.38 electrons, and the two across it 1.81 each on average; O3's p orbital along the axis of Vzz holds 1.35 electrons, and the two across it 1.79 each on average; O4's p orbital along the axis of Vzz holds 1.37 electrons, and the two across it 1.80 each on average. These counts move charge from anions to cations, so they compare only between sites with like neighbours, and to about 0.03 electron. In our tests such counts followed large changes of a gradient, but not always those of about 10%."]}, "run_times": {"this_property": ["r²SCAN+rVV10 single point with electric field gradients (20 atoms, 144 k-points): 12 s on 16 vCPUs (AMD EPYC).", "r²SCAN+rVV10 single point (20 atoms, 144 k-points): 14 s on 16 vCPUs (AMD EPYC).", "Together these used 6.9 vCPU-minutes."]}}